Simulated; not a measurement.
{"material": "amorphous Zr₅₃Cu₂₀Ni₁₆Ta₁₁", "nominal_atomic_percent": {"Cu": 20.0, "Ni": 16.0, "Ta": 11.0, "Zr": 53.0}, "how_its_cells_were_made": "The learned potential PET-MAD-S 1.6 cooled 6 melts of about 100 atoms (starting temperature 1900 to 2200 K) at 15 to 17 K/ps, with its pressure corrected to DFT's, to 45% of their starting temperature, and then to 300 K in a few ps. VASP, in r²SCAN at one k-point, without spin, then relaxed each glass's atoms and volume at 0 K. So fast a quench leaves more disorder than a real glass has, and the composition may really crystallise or unmix.", "cell": "Number 6 of 6. One cell's values scatter about the glass's.", "atoms_in_the_cell": {"Cu": 21, "Ni": 16, "Ta": 11, "Zr": 54}, "structure": {"method": "A learned potential's quench, relaxed in r²SCAN by VASP.", "cubic_cell_side_angstrom": 12.308, "positions_angstrom": {"Cu": [[0.73, 8.56, 2.55], [0.15, 0.19, 6.91], [5.49, 2.06, 8.32], [6.31, 12.16, 8.83], [9.41, 0.92, 2.31], [10.72, 4.96, 5.16], [9.96, 0.87, 11.4], [3.34, 12.24, 2.49], [12.16, 3.23, 8.58], [7.44, 9.04, 9.09], [4.93, 8.42, 11.41], [1.62, 1.57, 2.97], [11.58, 11.04, 8.84], [10.11, 4.5, 7.76], [3.62, 3.63, 6.84], [2.07, 5.03, 8.72], [3.43, 11.29, 0.26], [0.87, 7.01, 7.55], [2.27, 1.11, 0.45], [10.96, 1.09, 8.89], [9.48, 9.24, 7.74]], "Ni": [[6.98, 6.96, 12.19], [0.94, 9.99, 4.43], [4.51, 4.97, 2.31], [1.05, 2.18, 5.37], [7.6, 4.74, 11.24], [8.66, 9.0, 5.42], [7.11, 0.56, 2.43], [4.04, 2.3, 2.6], [0.83, 9.84, 10.87], [10.34, 4.22, 1.16], [3.64, 1.68, 5.0], [5.73, 4.69, 7.25], [3.72, 7.02, 4.2], [3.39, 10.23, 10.43], [10.83, 10.8, 11.41], [0.7, 7.15, 11.38]], "Ta": [[2.4, 3.57, 1.17], [3.12, 9.32, 6.28], [11.92, 5.69, 9.56], [8.33, 1.27, 4.97], [8.16, 4.07, 5.71], [8.4, 6.72, 4.41], [8.02, 11.89, 0.29], [5.84, 2.46, 5.87], [10.33, 11.03, 1.5], [6.9, 1.66, 10.65], [0.14, 4.95, 0.19]], "Zr": [[5.84, 8.85, 4.7], [5.81, 10.22, 1.58], [5.92, 10.92, 10.99], [5.27, 0.96, 0.69], [10.54, 7.01, 6.63], [10.01, 11.6, 6.49], [7.7, 5.41, 1.88], [10.84, 2.38, 6.27], [7.25, 10.89, 6.7], [5.13, 7.32, 1.71], [11.26, 8.55, 9.75], [8.94, 11.31, 9.62], [0.77, 4.54, 6.44], [8.26, 10.93, 3.68], [10.89, 6.32, 2.82], [5.73, 5.54, 4.65], [11.8, 1.92, 0.97], [0.29, 3.91, 3.25], [8.53, 8.41, 2.12], [7.24, 7.08, 6.95], [10.82, 9.23, 3.96], [7.58, 4.13, 8.8], [0.89, 11.25, 1.73], [2.09, 1.82, 7.91], [6.44, 2.96, 3.16], [2.04, 6.31, 2.13], [8.27, 1.53, 7.84], [4.41, 12.12, 6.99], [10.32, 3.38, 10.5], [4.28, 3.83, 9.61], [9.74, 6.17, 11.88], [8.39, 9.02, 11.61], [3.82, 6.42, 7.0], [8.97, 6.77, 9.28], [3.01, 5.86, 11.59], [8.32, 2.74, 0.53], [1.1, 7.13, 4.89], [5.39, 12.12, 4.14], [0.54, 0.09, 10.9], [2.36, 7.99, 9.35], [2.52, 8.8, 0.22], [0.13, 9.47, 6.76], [11.48, 0.29, 3.97], [5.79, 6.47, 9.88], [1.4, 3.07, 10.74], [4.99, 9.33, 8.4], [5.39, 4.06, 0.11], [2.07, 11.01, 8.4], [11.46, 8.55, 0.54], [9.69, 3.33, 3.36], [2.07, 12.04, 5.11], [3.78, 0.72, 10.25], [3.22, 9.51, 3.23], [3.02, 4.13, 4.27]]}}, "density": {"method": "The volume that VASP's r²SCAN gave after the learned potential's quench.", "known_error": "Against 31 measured amorphous metals it was 3% high on average, and its root-mean-square error in a change was 9%.", "g_per_cm3": 8.18}, "resistivity": {"method": "Calculated by the Kubo–Greenwood formula, in r²SCAN without spin, by our plane-wave PAW DFT code, at 500 eV on a shifted 3×3×3 mesh. The formula's delta function is broadened to a half-width of 0.1 eV at 1/e of its height. The conductivity is averaged over the axes. The structure is VASP's relaxed one, with no thermal motion, so the temperature enters only by the Fermi function. Spin–orbit coupling, localisation beyond the cell, and a real sample's impurities, voids and surfaces are left out.", "known_error": "It narrowly missed our bar on 93 measured amorphous metals with under 40% of Mn, Fe and Co. It was about 10% low on average, and the root-mean-square error of the logarithm was 26% (32% among films), against 53% for one constant. By a split made afterwards, the 71 that are based on transition metals give 21% against 28%, with 83% of clearly different pairs in the right order, where our bar is 85%. All ten that measure over 300 µΩ cm came out at 0.4 to 0.7 of that. Only one of the 93 held nitrogen, and none was a boride or phosphide of an early transition metal.", "at_300_k_microohm_cm": 158.0, "at_other_broadenings_microohm_cm": {"0.05 eV": 159.0, "0.2 eV": 160.0, "0.4 eV": 158.0}, "notes_on_the_results": {"cautions": ["Among the checked alloys that were calculated at 100 to 200 µΩ cm, one constant did as well as this method (22%), so a small difference from another such alloy may not be real."]}}, "density_of_states": {"method": "Our sums over the same levels, in r²SCAN without spin, by our plane-wave PAW DFT code, each broadened by exp(−x²/s²) with s = 0.15 eV, and counting both spins.", "known_error": "It wasn't checked against measurements. A measured Sommerfeld coefficient is larger than the bare one, by the electrons' coupling to vibrations and spins.", "at_the_fermi_level_per_ev_and_atom": 0.9}, "run_times": ["r²SCAN ground state and Kubo–Greenwood sums in our DFT code (102 atoms): 466 s on 16 vCPUs (AMD EPYC)."]}